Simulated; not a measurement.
{"formula": "ScW2Mo8", "space_group": "C2/m", "property": "electric field gradients and quadrupole couplings", "method": {"name": "r²SCAN", "program": "dft", "known_error": "In our tests on 74 crystals, 83 quadrupole couplings of various elements lay typically 10% from the measured ones, and within 25% four times in five, though small ones can be far off."}, "notes": ["The gradients are for atoms at rest. Vzz is the tensor's principal value of largest size. A coupling is the size of eQVzz/h, for the isotope's tabulated quadrupole moment Q (Stone, IAEA, INDC(NDS)-0833, 2021). A site's number counts its element's sites in the structure's order.", "Spin–orbit coupling is left out, which can move the gradients at and beside W. In our tests it moved some heavy elements' by next to nothing, and Bi's in Bi₂Se₃ by over half.", "We haven't compared a gradient at W with measurement, so the known error doesn't cover it."], "caution": "Some of these results are doubtful; see the notes after them.", "structure": {"cell": {"a": 16.231, "b": 3.169, "c": 7.097, "beta": 105.21}, "sites": [["Sc", "2a", 0, 0, 0], ["W", "4i", 0.2712, 0, 0.3611], ["Mo", "4i", 0.0909, 0, 0.4547], ["Mo", "4i", 0.1809, 0, 0.9106], ["Mo", "4i", 0.3585, 0, 0.8106], ["Mo", "4i", 0.451, 0, 0.2818]], "relaxed_in": "r²SCAN", "starting_structure": "a calculated one from the Alexandria database"}, "values": {"sites": {"Sc": {"Vzz_1e21_V_per_m2": -0.3, "asymmetry": 0.11, "Vzz_axis": "at 36° to its shortest bond (to Mo)", "isotope": "45Sc", "quadrupole_coupling_size_MHz": 1.62, "highest_NQR_line_MHz": 0.346}, "W": {"Vzz_1e21_V_per_m2": 2.55, "asymmetry": 0.47}, "Mo1": {"Vzz_1e21_V_per_m2": -1.7, "asymmetry": 0.31, "isotope": "95Mo", "quadrupole_coupling_size_MHz": 0.907, "highest_NQR_line_MHz": 0.267}, "Mo2": {"Vzz_1e21_V_per_m2": -2.2, "asymmetry": 0.66, "isotope": "95Mo", "quadrupole_coupling_size_MHz": 1.17, "highest_NQR_line_MHz": 0.328}, "Mo3": {"Vzz_1e21_V_per_m2": 3.02, "asymmetry": 0.23, "isotope": "95Mo", "quadrupole_coupling_size_MHz": 1.61, "highest_NQR_line_MHz": 0.477}, "Mo4": {"Vzz_1e21_V_per_m2": 2.89, "asymmetry": 0.81, "isotope": "95Mo", "quadrupole_coupling_size_MHz": 1.54, "highest_NQR_line_MHz": 0.42}}}, "ground_state": {"method": "r²SCAN", "program": "dft", "energy_above_hull_meV_per_atom": 18, "magnetic_order": "none"}, "notes_on_the_results": {"notes": ["At Sc, a coarser mesh of k-points changes the gradient by 12%.", "At W, Mo1, Mo2, Mo3 and Mo4, a coarser mesh of k-points may change the gradient by up to a quarter, or by 0.04 × 10²¹ V/m² where it is small.", "Where the asymmetry is near 1, Vzz's sign and axis say little."]}, "run_times": {"this_property": ["r²SCAN single point with electric field gradients, 2 runs (11 atoms): 14 s (560 k-points) and 26 s (1,323 k-points) on 16 vCPUs (AMD EPYC)."]}}